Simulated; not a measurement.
{"formula": "LaAs2P3", "space_group": "P2_1/m", "property": "point defect", "of": {"defect": "interstitial H"}, "method": {"name": "HSE06 supercell at one k-point, with the atoms held where r²SCAN left them after a search in PBEsol, and corrected for its size", "program": "VASP 6.6.1, with our DFT code for the band gap and the permittivities, and pydefect 0.10.1 for the correction", "known_error": "Hydrogen's levels were 0.09 eV from measured ones on average in eight semiconductors; those tests had no host whose gap r²SCAN closes."}, "notes": ["Charges from +3 to −1 were calculated, in a supercell of 48 atoms whose images lie 9.9 Å apart. There, at one mean-value k-point, away from Γ, VASP relaxed 20 defect structures with PBEsol, and then, with r²SCAN, the best at each charge that the defect held. A relaxation stops, often at its first step in the second functional, once it is predicted to gain under 4 meV more in the first or 8 meV in the second, and that gain is counted. One that runs out of steps may have up to 50 meV left. The size correction (after Kumagai and Oba) uses a static permittivity of 15 to 20 by axis, from our DFT code's perturbation theory with r²SCAN. That functional gives this crystal next to no gap, so the permittivity is a rough one, from a coarse k-mesh that avoids the points of high symmetry, and with the response to a field in HSE06."], "caution": "Some of these results are doubtful; see the notes after them.", "values": {"host_band_gap_eV": 0.09, "stable_charges": [1, 0], "transition_levels": [{"charges": "+1/0", "above_valence_band_eV": 0.07, "below_conduction_band_eV": 0.02, "kind": "shallow donor"}]}, "structure": {"cell": {"a": 4.967, "b": 9.854, "c": 5.771, "beta": 107.26}, "sites": [["La", "2e", 0.0807, 0.25, 0.3861], ["As", "4f", 0.2785, 0.5517, 0.3778], ["P", "2e", 0.2837, 0.25, 0.9325], ["P", "4f", 0.3841, 0.593, 0.0219]], "relaxed_in": "r²SCAN", "starting_structure": "a calculated one, made by putting other elements into a structure from the Materials Project or the Crystallography Open Database and relaxing it with the learned potential PET-OMat"}, "ground_state": {"method": "r²SCAN", "program": "our DFT code", "energy_above_hull_meV_per_atom": 11, "magnetic_order": "none"}, "notes_on_the_results": {"notes": ["VASP then ran HSE06 on three of the defect's structures and on the perfect cell, with the atoms held. Those are the states that were stable in r²SCAN or might become so, and the hybrid hasn't tested any other charge. The valence-band top is the perfect cell's highest level, moved by r²SCAN's step from its k-point to the true top, and the gap of 0.1 eV is HSE06's by our DFT code.", "As the Fermi level rises through the gap, the defect's charge goes from +1 to 0. (+1/0) is shallow: no deeper state of its electron was found, and a hydrogen-like model with a calculated band mass of 0.47 free-electron masses binds it by roughly 0.02 eV. No negative state was found to be stable in the gap (though the crossing (+1/−1) lies only 0.09 eV inside the conduction band).", "Counting from the valence-band top, the study from r²SCAN's energies, in the same gap, has (+1/0) shallow, about 0.02 eV from the conduction-band bottom by a hydrogen-like model.", "At a charge of +1, it has 1 As at 1.60 Å.", "In HSE06 some of the charge is in a band at a charge of 0, so that state is left out.", "Much of the conduction-band bottom lies on La, whose 4f levels r²SCAN misplaces, so the defect's levels are less sure than usual.", "These further numbers aren't settled. A state at a charge of 0 isn't counted, since some of the charge is in a band. If it is counted, then by HSE06's own states, at +1, 0 and −1, (+1/0) lies 0.30 eV inside the conduction band. The energy of so spread a hole depends on the cell. At its one k-point, the perfect crystal's highest filled level lies 0.26 eV below the valence-band top, and the hole gains up to 0.12 eV by exchange with itself.", "Only its likeliest places were calculated, so a lower one may have been missed. With so narrow a gap in r²SCAN the bands are far from parabolic, so the band mass is rough, and so is a shallow level's depth. Only the nearest neighbours are listed, so longer bonds may be left out.", "A shallow level's depth isn't the hybrid's own, since the model takes its mass and permittivity from the study in r²SCAN. The level (+1/0) lies so near the valence-band top that the charge +1 may not be stable.", "In r²SCAN the crystal's bands meet or nearly do, so its step to the valence-band top is rough.", "The remaining notes are on the crystal's structure and ground state.", "The ground state's bands, in r²SCAN, touch or overlap only slightly, and that functional can close a real gap."]}, "run_times": {"this_property": ["Our DFT code, r²SCAN single point (12 atoms, 40 k-points): 13 s on 4 vCPUs (Intel Xeon Platinum 8259CL).", "Our DFT code, HSE06 single point with band energies, 2 runs (12 atoms, 72 k-points): 3.0 min (bands at 5 k-points) and 4.8 min (bands at 4 k-points) on 16 vCPUs (AMD EPYC).", "Our DFT code, r²SCAN single point with band energies (12 atoms, 90 k-points, bands at 4 k-points): 10 s on 4 vCPUs (AMD EPYC 9R45).", "Our DFT code, r²SCAN DFPT permittivity and Born charges with their ground state (12 atoms, 40 k-points): 28 min on 4 vCPUs (Intel Xeon Platinum 8259CL).", "Our DFT code, HSE06 DFPT permittivity and Born charges with their ground state (12 atoms, 40 k-points): 54 min on 32 vCPUs (Intel Xeon).", "Our DFT code, r²SCAN DFPT Γ-point phonons with their ground state (12 atoms, 40 k-points): 45 min on 4 vCPUs (Intel Xeon 6975P-C).", "pydefect, finite-size charge corrections, 22 runs: 2 to 3 s each on 4 vCPUs (AMD EPYC), summing to 63 s.", "Its runs, timed or not, include those on the perfect crystal, and the semilocal search for the defect's structures."]}}